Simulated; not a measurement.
{"formula": "K3BiSc2Se6", "space_group": "C2/m", "property": "Bader charges", "method": {"name": "r²SCAN+rVV10, with Bader's analysis of the density", "program": "our DFT code", "known_error": "In our tests on over 100 crystals, our DFT code's and VASP's mean charges of an element differed by 0.01 e in the median, and by about 0.3 e at most, in perchlorates, where our DFT code's match a calculation with all the electrons."}, "notes": ["A Bader charge is not an oxidation state: in a salt it's usually smaller, and in an alloy it also counts how the atoms share the space.", "Our own script averages the atoms' charges, and gives any maximum of the density on a bond between two like atoms of a non-metal or metalloid to those atoms.", "The values leave out spin–orbit coupling.", "The remaining notes are on the crystal's structure and ground state.", "With spin–orbit coupling a gap in r²SCAN+rVV10 is usually too narrow, so it needn't be nearer the real one than the gap without."], "caution": "The crystal's structure or ground state is in some doubt; see the notes after the results.", "structure": {"cell": {"a": 7.075, "b": 12.253, "c": 7.877, "beta": 107.47}, "sites": [["K", "2a", 0, 0, 0], ["K", "4g", 0, 0.339, 0], ["Bi", "2d", 0, 0.5, 0.5], ["Sc", "4h", 0, 0.1674, 0.5], ["Se", "4i", 0.2147, 0, 0.7007], ["Se", "8j", 0.2438, 0.3239, 0.7027]], "relaxed_in": "r²SCAN+rVV10", "starting_structure": "a calculated one from the Alexandria database"}, "values": {"mean_charges_e": {"K": 0.79, "Bi": 1.2, "Sc": 1.83, "Se": -1.21}, "mean_basin_volumes_Å3": {"K": 21.1, "Bi": 23.1, "Sc": 11.1, "Se": 36.2}}, "ground_state": {"method": "r²SCAN+rVV10", "program": "our DFT code", "energy_above_hull_meV_per_atom": 6, "magnetic_order": "none"}, "notes_on_the_results": {"notes": ["The remaining notes are on the crystal's structure and ground state.", "Spin–orbit coupling narrows the gap in r²SCAN+rVV10 little, if at all. In our tests on such compounds of Pb, Bi or Po, that gap was typically 20 to 30% narrower than HSE06's, which may itself be too wide."]}, "run_times": {"this_property": ["Our DFT code, r²SCAN+rVV10 single point with Bader charges (12 atoms, 135 k-points): 18 s on 16 vCPUs (Intel Xeon)."]}}